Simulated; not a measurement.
{"formula": "VNi6Pt5", "space_group": "Immm", "property": "plasma frequency and Fermi velocity", "method": {"name": "r²SCAN", "program": "The DFT code and BoltzTraP2 26.3.1", "known_error": "In our tests on 28 metals, its plasma frequencies missed the measured ones by 13% in the median and were mostly too high, most of all in the magnets Fe and FeSn, at 1.7 and 2.6 times the measured."}, "notes": ["BoltzTraP2 interpolated the bands from 4246 irreducible k-points. The sums over the Fermi surface are at 300 K, without spin–orbit coupling. The plasma frequency is Drude's, unscreened. All electrons are taken to have one mean free path λ, which isn't calculated. Correlations that make electrons heavier are left out.", "These are the figures of the magnetic order that is given, and can change much with that order.", "The remaining notes are on the crystal's structure and ground state.", "r²SCAN can give a metal moments that are too large, or that the real one lacks, and can choose the wrong order."], "values": {"plasma_frequency_eV": 3.99, "rms_fermi_velocity_1e5_m_per_s": 2.78, "resistivity_times_mean_free_path_1e-16_ohm_m2": 10.3, "lowest_plasma_frequency_eV": 3.97, "highest_plasma_frequency_eV": 4.01, "resistivity_times_mean_free_path_along_best_axis_1e-16_ohm_m2": 10.0, "resistivity_times_mean_free_path_along_worst_axis_1e-16_ohm_m2": 10.9, "spin_polarisation_of_current_percent": 4}, "structure": {"cell": {"a": 3.775, "b": 7.173, "c": 11.382}, "sites": [["V", "2a", 0, 0, 0], ["Ni", "4h", 0, 0.2519, 0.5], ["Ni", "8l", 0, 0.2483, 0.1655], ["Pt", "2d", 0.5, 0, 0.5], ["Pt", "4i", 0, 0, 0.3331], ["Pt", "4j", 0.5, 0, 0.1584]], "relaxed_in": "r²SCAN", "starting_structure": "a calculated one from the Alexandria database"}, "ground_state": {"method": "r²SCAN", "program": "dft", "energy_above_hull_meV_per_atom": 57, "magnetic_order": "ferrimagnetic"}, "notes_on_the_results": {"notes": ["The plasma frequency is 4.01 eV along a, 3.98 along b and 3.97 along c, with a root mean square of 3.99.", "The resistivity times λ is 10.0 × 10⁻¹⁶ Ω m² along b, 10.1 along a and 10.9 along c, with a harmonic mean of 10.3.", "The mean plasma frequency is 2.88 eV for the majority spin and 2.76 eV for the minority spin, which add in squares. In these sums the two spins have 0.24 and 0.78 states per eV and atom, with root-mean-square velocities of 4.13 and 2.20 × 10⁵ m/s. With one relaxation time, the current's spin polarisation is 4%, in favour of the majority spin."]}, "run_times": {"this_property": ["r²SCAN single point with band energies, 24 runs (12 atoms, 540 k-points, spin-polarised): from 19 s (bands at 221 k-points) to 1.7 min (bands at 354 k-points) on 16 vCPUs, summing to 21 min.", "BoltzTraP2, band interpolation and Boltzmann transport, 4 runs (12 atoms): from 9 s (21 bands, 98 irreducible k-points) to 22 s (22 bands, 1,513 irreducible k-points) on 4 vCPUs (Intel Xeon), summing to 49 s.", "BoltzTraP2, band interpolation and Boltzmann transport (12 atoms, 22 bands, 4,246 irreducible k-points): 78 s on 32 vCPUs (AMD EPYC).", "Together these used 6.3 vCPU-hours."]}}